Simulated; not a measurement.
{"formula": "Ca3SiO4Cl2", "space_group": "P2_1/c", "property": "electric field gradients and quadrupole couplings", "method": {"name": "r²SCAN", "program": "dft", "known_error": "In our tests on 74 crystals, 83 quadrupole couplings of various elements lay typically 10% from the measured ones, and within 25% four times in five, though small ones can be far off."}, "notes": ["The gradients are for atoms at rest. Vzz is the tensor's principal value of largest size. A coupling is the size of eQVzz/h, for the isotope's tabulated quadrupole moment Q (Stone, IAEA, INDC(NDS)-0833, 2021). A site's number counts its element's sites in the structure's order.", "The remaining notes are on the crystal's structure and ground state.", "A real form can lie above another if it is made at high pressure or temperature. DFT can also misrank two forms, as r²SCAN puts rutile above anatase, and hcp Co above bcc.", "The gap in r²SCAN is typically 20 to 30% too narrow, by our tests."], "caution": "Some of these results are doubtful; see the notes after them.", "structure": {"cell": {"a": 5.892, "b": 10.183, "c": 10.95, "beta": 90}, "sites": [["Ca", "4e", 0.0682, 0.2082, 0.1195], ["Ca", "4e", 0.2521, 0.554, 0.1188], ["Ca", "4e", 0.4317, 0.6141, 0.6242], ["Si", "4e", 0.4316, 0.7396, 0.3707], ["O", "4e", 0.266, 0.7256, 0.9857], ["O", "4e", 0.2653, 0.7151, 0.2547], ["O", "4e", 0.3887, 0.1481, 0.6717], ["O", "4e", 0.4218, 0.1114, 0.0855], ["Cl", "4e", 0.0484, 0.0543, 0.8553], ["Cl", "4e", 0.2252, 0.1043, 0.3994]], "relaxed_in": "r²SCAN", "starting_structure": "a measured one from the Crystallography Open Database"}, "values": {"sites": {"Ca1": {"Vzz_1e21_V_per_m2": -5.9, "asymmetry": 0.26, "isotope": "43Ca", "quadrupole_coupling_size_MHz": 5.82, "highest_NQR_line_MHz": 1.24}, "Ca2": {"Vzz_1e21_V_per_m2": -6.07, "asymmetry": 0.98, "isotope": "43Ca", "quadrupole_coupling_size_MHz": 5.99, "highest_NQR_line_MHz": 1.15}, "Ca3": {"Vzz_1e21_V_per_m2": 3.85, "asymmetry": 0.79, "isotope": "43Ca", "quadrupole_coupling_size_MHz": 3.8, "highest_NQR_line_MHz": 0.76}, "Si": {"Vzz_1e21_V_per_m2": 1.47, "asymmetry": 0.28}, "O1": {"Vzz_1e21_V_per_m2": 3.05, "asymmetry": 0.17, "isotope": "17O", "quadrupole_coupling_size_MHz": 1.89, "highest_NQR_line_MHz": 0.563}, "O2": {"Vzz_1e21_V_per_m2": 3.16, "asymmetry": 0.28, "isotope": "17O", "quadrupole_coupling_size_MHz": 1.96, "highest_NQR_line_MHz": 0.578}, "O3": {"Vzz_1e21_V_per_m2": 3.22, "asymmetry": 0.58, "isotope": "17O", "quadrupole_coupling_size_MHz": 2.0, "highest_NQR_line_MHz": 0.566}, "O4": {"Vzz_1e21_V_per_m2": 3.4, "asymmetry": 0.37, "isotope": "17O", "quadrupole_coupling_size_MHz": 2.1, "highest_NQR_line_MHz": 0.615}, "Cl1": {"Vzz_1e21_V_per_m2": -2.23, "asymmetry": 0.37, "Vzz_axis": "at 42° to its shortest bond (to Ca)", "isotope": "35Cl", "quadrupole_coupling_size_MHz": 4.41, "highest_NQR_line_MHz": 2.25}, "Cl2": {"Vzz_1e21_V_per_m2": 3.01, "asymmetry": 0.78, "Vzz_axis": "at 29° to its shortest bond (to Ca)", "isotope": "35Cl", "quadrupole_coupling_size_MHz": 5.95, "highest_NQR_line_MHz": 3.27}}}, "ground_state": {"method": "r²SCAN", "program": "dft", "energy_above_hull_meV_per_atom": 9, "magnetic_order": "none"}, "notes_on_the_results": {"notes": ["By Löwdin's projections, Cl1's p orbital along the axis of Vzz holds 1.86 electrons, and the two across it 1.84 each on average; Cl2's p orbital along the axis of Vzz holds 1.83 electrons, and the two across it 1.86 each on average. These counts move charge from anions to cations, so they compare only between sites with like neighbours, and to about 0.03 electron. In our tests an imbalance of under 0.2 electron followed the gradient poorly.", "Where the asymmetry is near 1, Vzz's sign and axis say little.", "The remaining notes are on the crystal's structure and ground state.", "The crystal lies 9 meV per atom above another structure of this formula, a measured one (COD 2106044) in space group P2_1/c too but with its atoms arranged differently."]}, "run_times": {"this_property": ["r²SCAN single point with electric field gradients (40 atoms, 60 k-points): 24 s on 16 vCPUs (AMD EPYC).", "r²SCAN single point (40 atoms, 60 k-points): 37 s on 16 vCPUs (Intel Xeon).", "Together these used 16 vCPU-minutes."]}}